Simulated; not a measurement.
{"formula": "BaPt(CN)4·4H2O", "space_group": "C2/c", "property": "refractive index and optical absorption", "method": {"name": "r²SCAN+rVV10 by independent particles, moved to HSE06's gap, without excitons, local fields, phonons or spin–orbit coupling", "program": "dft", "known_error": "In our tests on 54 crystals with direct gaps over 1.2 eV, it missed the refractive index measured below the gap by 3% on average, while Abbe numbers were about a quarter too high, and absorption near the edge was often only half the measured."}, "notes": ["If p, d or f levels of Pt form a band edge, spin–orbit coupling mixes them, which can shrink the spread between polarisations.", "The onsets share the error of HSE06's gap. We have no test on such crystals, and in our tests on nine compounds of Pd, Pt or Ir without moments, none an oxide, fluoride or chloride, HSE06 missed the measured gap by 0.3 eV on average, either way.", "The remaining notes are on the crystal's structure and ground state.", "In our tests on compounds of Rh, Ir, Pd, Pt or Au with oxygen or a halogen, the gap in r²SCAN+rVV10 was typically 30 to 50% narrower than HSE06's, which may itself be too wide.", "With spin–orbit coupling a gap in r²SCAN+rVV10 is usually too narrow, so it needn't be nearer the real one than the gap without."], "caution": "Some of these results are doubtful; see the notes after them.", "structure": {"cell": {"a": 12.199, "b": 13.808, "c": 6.329, "beta": 108.53}, "sites": [["Ba", "4e", 0, 0.3671, 0.25], ["Pt", "4a", 0, 0, 0], ["C", "8f", 0.0693, 0.1306, 0.0433], ["C", "8f", 0.1543, 0.0623, 0.5819], ["O", "8f", 0.097, 0.4531, 0.9442], ["O", "8f", 0.1383, 0.3107, 0.6825], ["N", "8f", 0.1066, 0.209, 0.0684], ["N", "8f", 0.2438, 0.1005, 0.6273], ["H", "8f", 0.1128, 0.406, 0.8405], ["H", "8f", 0.1256, 0.2605, 0.7803], ["H", "8f", 0.1716, 0.46, 0.0588], ["H", "8f", 0.2208, 0.3069, 0.7047]], "relaxed_in": "r²SCAN+rVV10", "starting_structure": "a calculated one from the Open Quantum Materials Database"}, "values": {"refractive_index_at_long_wavelengths": 1.88, "electronic_permittivity": 3.53, "refractive_index_at_589_nm": 2.55, "refractive_index_at_589_nm_by_polarisation": {"nearly perpendicular to the bc plane": 1.83, "along b": 1.85, "at 7° from c": 3.93}, "birefringence_at_long_wavelengths": 0.215, "birefringence_at_589_nm": 2.102, "abbe_number": null, "onset_of_direct_absorption_at_1_per_μm_eV": 2.02, "onset_above_band_gap_eV": 0.0, "onset_of_direct_absorption_at_10_per_μm_eV": 2.05, "direct_absorption_at_589_nm_per_μm": 25, "efficiency_of_an_ideal_solar_cell_0.5_μm_thick_by_direct_absorption_percent": 21.7}, "measured": ["Measured: refractive index 1.6704 (monoclinic, yellow, at 589.6 nm)."], "ground_state": {"method": "r²SCAN+rVV10", "program": "dft", "energy_above_hull_meV_per_atom": 151, "magnetic_order": "none"}, "notes_on_the_results": {"notes": ["Every transition is moved up by 0.66 eV, which makes the least direct gap 2.02 eV, as in HSE06. That is also its band gap.", "The transition across r²SCAN+rVV10's least direct gap, at Γ, is allowed: its Kane energy 2|p|²/m is 2.87 eV, as a mean over polarisations.", "Some polarisation reaches 1 per μm at 2.02 eV, and each has done so by 4.70 eV. But they don't all reach it at once until 6.66 eV.", "Up to 9 eV, the mean ε₂, smoothed by 0.1 eV, has peaks of 4.5 at 2.1 eV, 0.84 at 4.8 eV and 4.6 at 8.4 eV.", "Light of 589 nm lies above the direct gap, so the index there is the real part of a complex one, which we haven't tested and which can change fast with the wavelength. The mean index doesn't rise from 656 nm to 486, where it is 2.25 and 1.52, so it has no Abbe number.", "The mean indices, the absorption, its onsets and the efficiency are from n and k averaged over the three principal polarisations, whose permittivities are the eigenvalues of the complex tensor. The electronic permittivity is the mean of those eigenvalues in the static limit, and so needn't be the mean index squared. At 589 nm the three polarisations have indices of 1.83, 1.85 and 3.96, and coefficients 4πk/λ of 0.01, 0.01 and 74 per μm. The principal polarisations aren't all linear here, so their indices differ from those of linear ones, which give the birefringence. The onsets that are given for single polarisations are for linear ones, which needn't be these. Where the polarisations differ much, a real film or powder can be far from their mean, depending on its grains' size and orientation.", "Sunlight (AM1.5G) offers 14.1 mA/cm² above the band gap of 2.02 eV, of which a film 500 nm thick on a mirror, with no reflection at its front, absorbs 13.7. With only the radiative loss of a perfect absorber with that gap, a film's efficiency would be 21.7%.", "Spin–orbit coupling, which is left out, narrows the least direct gap by 0.13 eV, and may move the onsets by as much."]}, "run_times": {"this_property": ["HSE06 single point with band energies (44 atoms, 36 k-points, bands at 2 k-points): 98 s on 32 vCPUs (Intel Xeon).", "r²SCAN+rVV10 single point with independent-particle optics (44 atoms, 36 k-points, 232 bands, k·p interpolation between the k-points): 50 s on 16 vCPUs (AMD EPYC).", "r²SCAN+rVV10 single point with independent-particle optics (44 atoms, 36 k-points, 1 k-point for the optics, 74 empty bands): 24 s on 16 vCPUs (AMD EPYC).", "Together these used 72 vCPU-minutes."]}}